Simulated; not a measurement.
{"series": "Ge in place of Ga at the dislocations of GaAs", "what_changes": "the dislocation", "about": "These values are gathered from the members' own records, and the series may have further members that aren't given here. A pair of members is compared in the methods that have both. The methods disagree on it if two put it in opposite orders, each by more than any stated margin, and it's otherwise too close to tell if one is within that margin. Signs are counted likewise. A percentage is null where the mean size is within the margin. Agreement between methods doesn't show that they're right.", "quantities": [{"quantity": "the binding energy at the best place found, with the Fermi level at mid-gap unless a note says otherwise, in eV (positive for attraction)", "methods_and_checks": ["Plane-wave PAW DFT, on periodic arrays of dislocations 1 to 4 nm apart. r²SCAN relaxed the structures, and the other methods are single points. This kind of calculation missed its small check against measurements. In Si, r²SCAN binds neutral O 44% and neutral B 90% more strongly than measured, and neutral Au 53% more weakly, though measurements average over sites. A weaker check of sites, mostly against images of nitride alloys, passed with 9 of 10: in eight cases in GaN, AlN and diamond (four from one experiment) r²SCAN puts the solute on the observed side of the core, as its size alone would, and in GaN it picks the dislocation that gathers more Al, but not the one that gathers more Mg. Binding energies in other hosts, and the charge levels, are unchecked."], "members": [{"member": "30° Shockley partial (As core)", "note": "Its charge is +1 at the core and +1 in the perfect crystal. Its record lists doubts.", "r²SCAN": 0.01, "HSE06": 0.02, "dielectric-dependent r²SCAN hybrid": 0.01}, {"member": "30° Shockley partial (Ga core)", "note": "Its charge is +1 at the core and +1 in the perfect crystal. Its record lists doubts.", "r²SCAN": 0.76, "HSE06": 0.78, "dielectric-dependent r²SCAN hybrid": 0.78}, {"member": "90° Shockley partial (As core; double period)", "note": "Its charge is −1 at the core and +1 in the perfect crystal. Its record lists doubts.", "r²SCAN": 0.5}, {"member": "90° Shockley partial (Ga core; double period)", "note": "Its charge is +1 at the core and +1 in the perfect crystal. Its record lists doubts.", "r²SCAN": 0.83, "HSE06": 0.85, "dielectric-dependent r²SCAN hybrid": 0.86}, {"member": "Frank partial of vacancy type (As core)", "note": "Its charge is +1 at the core and +1 in the perfect crystal. Its Fermi level is 58% of the way up the gap. Its record lists doubts.", "r²SCAN": 0.37, "HSE06": 0.38, "dielectric-dependent r²SCAN hybrid": 0.38}, {"member": "Frank partial of vacancy type (Ga core)", "note": "Its charge is +1 at the core and +1 in the perfect crystal. Its record lists doubts.", "r²SCAN": 0.62, "HSE06": 0.64, "dielectric-dependent r²SCAN hybrid": 0.64}, {"member": "Lomer edge dislocation (As core)", "note": "Its charge is +1 at the core and +1 in the perfect crystal. Its Fermi level is 47% of the way up the gap. In r²SCAN the clean cell would itself take up charge at that Fermi level, so the neutral line isn't the true reference there. Its record lists other doubts.", "r²SCAN": 0.03, "HSE06": 0.05, "dielectric-dependent r²SCAN hybrid": 0.03}, {"member": "Lomer edge dislocation (Ga core)", "note": "Its charge is +1 at the core and +1 in the perfect crystal. Its Fermi level is 47% of the way up the gap. In r²SCAN the clean cell would itself take up charge at that Fermi level, so the neutral line isn't the true reference there. Its record lists other doubts.", "r²SCAN": 1.01, "HSE06": 1.05, "dielectric-dependent r²SCAN hybrid": 1.05}, {"member": "perfect screw dislocation (glide set)", "note": "Its charge is +1 at the core and +1 in the perfect crystal.", "r²SCAN": 0.4, "dielectric-dependent r²SCAN hybrid": 0.41}, {"member": "perfect 60° dislocation (As core)", "note": "Its charge is +1 at the core and +1 in the perfect crystal. Its record lists doubts.", "r²SCAN": 0.43, "HSE06": 0.46, "dielectric-dependent r²SCAN hybrid": 0.45}, {"member": "perfect 60° dislocation (Ga core)", "note": "Its charge is −1 at the core and +1 in the perfect crystal. Its record lists doubts.", "r²SCAN": 0.7, "HSE06": 0.63, "dielectric-dependent r²SCAN hybrid": 0.71}]}]}